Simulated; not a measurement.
{"formula": "ZrPdAgIn", "space_group": "F-43m", "property": "plasma frequency and Fermi velocity", "method": {"name": "r²SCAN", "program": "The DFT code and BoltzTraP2 26.3.1", "known_error": "In our tests on 28 metals, its plasma frequencies missed the measured ones by 13% in the median and were mostly too high, most of all in the magnets Fe and FeSn, at 1.7 and 2.6 times the measured."}, "notes": ["BoltzTraP2 interpolated the bands from 104 irreducible k-points. The sums over the Fermi surface are at 300 K, without spin–orbit coupling. The plasma frequency is Drude's, unscreened. All electrons are taken to have one mean free path λ, which isn't calculated. Correlations that make electrons heavier are left out."], "structure": {"cell": {"a": 6.661}, "sites": [["Zr", "4a", 0, 0, 0], ["Pd", "4c", 0.25, 0.25, 0.25], ["Ag", "4d", 0.75, 0.75, 0.75], ["In", "4b", 0.5, 0.5, 0.5]], "relaxed_in": "r²SCAN", "starting_structure": "a calculated one from the Alexandria database"}, "values": {"plasma_frequency_eV": 3.92, "rms_fermi_velocity_1e5_m_per_s": 5.52, "resistivity_times_mean_free_path_1e-16_ohm_m2": 18.0}, "ground_state": {"method": "r²SCAN", "program": "dft", "energy_above_hull_meV_per_atom": 38, "magnetic_order": "none"}, "notes_on_the_results": {"notes": ["On their own k-mesh, these sums have 0.36 states per eV and atom at the Fermi level."]}, "run_times": {"this_property": ["r²SCAN single point with band energies, 3 runs (4 atoms, 9×9×9 k-mesh): from 7 s (bands at 45 k-points) to 19 s (bands at 320 k-points) on 4 vCPUs (AMD EPYC), summing to 41 s.", "BoltzTraP2, band interpolation and Boltzmann transport, 2 runs (4 atoms, 4 bands): 4 s (45 irreducible k-points) and 5 s (104 irreducible k-points) on 4 vCPUs (AMD EPYC).", "Together these used 3.3 vCPU-minutes."]}}